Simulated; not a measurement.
{"formula": "RbGeON", "space_group": "Pca2_1", "property": "electric field gradients and quadrupole couplings", "method": {"name": "r²SCAN", "program": "dft", "known_error": "In our tests on 74 crystals, 83 quadrupole couplings of various elements lay typically 10% from the measured ones, and within 25% four times in five, though small ones can be far off."}, "notes": ["The gradients are for atoms at rest. Vzz is the tensor's principal value of largest size. A coupling is the size of eQVzz/h, for the isotope's tabulated quadrupole moment Q (Stone, IAEA, INDC(NDS)-0833, 2021).", "The remaining notes are on the crystal's structure and ground state.", "One of its competing phases is an azide, and r²SCAN makes azides too stable beside N₂. So an azide can seem stable though the real one would release energy by giving off N₂.", "The gap in r²SCAN is typically 20 to 30% too narrow, by our tests."], "caution": "Some of these results are doubtful; see the notes after them.", "structure": {"cell": {"a": 5.851, "b": 8.343, "c": 5.311}, "sites": [["Rb", "4a", 0.0499, 0.1411, 0], ["Ge", "4a", 0.0966, 0.588, 0.0226], ["O", "4a", 0.0489, 0.7927, 0.9984], ["N", "4a", 0.1317, 0.5287, 0.3611]], "relaxed_in": "r²SCAN", "starting_structure": "a guess, made by putting other elements into another crystal's structure, and relaxing or resizing it with learned potentials"}, "values": {"sites": {"Rb": {"Vzz_1e21_V_per_m2": -3.16, "asymmetry": 0.96, "isotope": "87Rb", "quadrupole_coupling_size_MHz": 10.2, "highest_NQR_line_MHz": 5.83}, "Ge": {"Vzz_1e21_V_per_m2": -6.41, "asymmetry": 0.39, "isotope": "73Ge", "quadrupole_coupling_size_MHz": 30.4, "highest_NQR_line_MHz": 5.0}, "O": {"Vzz_1e21_V_per_m2": 9.9, "asymmetry": 0.14, "isotope": "17O", "quadrupole_coupling_size_MHz": 6.13, "highest_NQR_line_MHz": 1.83}, "N": {"Vzz_1e21_V_per_m2": -7.49, "asymmetry": 0.08, "Vzz_axis": "at 89° to its shortest bond (to Ge)", "isotope": "14N", "quadrupole_coupling_size_MHz": 3.7, "highest_NQR_line_MHz": 2.85}}}, "ground_state": {"method": "r²SCAN", "program": "dft", "energy_above_hull_meV_per_atom": 0, "magnetic_order": "none"}, "notes_on_the_results": {"notes": ["Among the atoms of N, Vzz lies along 4 different directions.", "By Löwdin's projections, N's p orbital along the axis of Vzz holds 1.74 electrons, and the two across it 1.37 each on average. These counts move charge from anions to cations, so they compare only between sites with like neighbours, and to about 0.03 electron. In our tests such counts followed large changes of a gradient, but not always those of about 10%.", "Where the asymmetry is near 1, Vzz's sign and axis say little."]}, "run_times": {"this_property": ["r²SCAN single point with electric field gradients (16 atoms, 150 k-points): 35 s on 4 vCPUs (Intel Xeon).", "r²SCAN single point (16 atoms, 150 k-points): 68 s on 4 vCPUs (Intel Xeon).", "Together these used 6.9 vCPU-minutes."]}}